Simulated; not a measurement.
{"formula": "Pb2Nb2O3(SeO3)4", "space_group": "C2/c", "property": "relaxed structure and ground state", "method": {"name": "r²SCAN+D3", "program": "dft", "in_general": "The crystal is relaxed with density functional theory in a plane-wave PAW code, using r²SCAN+D3, with spin. That is r²SCAN, a meta-GGA functional, with the D3(BJ) correction for dispersion forces. DFT starts from a learned potential's guess (PET-MAD or PET-OMat) where that lies near the starting structure, and from the starting structure too where the guess goes far. A few collinear magnetic orders are tried wherever a moment survives, and the relaxation keeps the starting symmetry unless such an order lowers it. All this is at 0 K, for perfectly ordered crystals, without zero-point energy, spin–orbit coupling or a Hubbard U. D3 adds an attraction between pairs of atoms, whose strength goes by their elements and their numbers of neighbours. It is used with Becke–Johnson damping and without its three-body term. D4 has one, but its pair terms differ too, since they depend on charges and have other fitted numbers. In the binding between layers, chains or molecules, that difference outweighed the triples in about half of 38 crystals that we compared. For some elements the pairs' strength can change abruptly with the number of neighbours, which put steps of up to 75 meV per atom in the energies of their measured crystals as we scaled the cells. Such steps turned up with Cr, Mn, Fe, Co, Ni, Ge, Mo, Tc, Ru, Pd, In, Sn, W, Re, Tl and Pb, though seldom with some of them.", "caveats": ["Spin–orbit coupling, which is left out, may narrow this gap. In our tests on 186 insulators with lead, pooled over methods from PBE and r²SCAN to hybrids and G₀W₀, it took 0.3 eV off the gap in the median, and up to 1.4."]}, "notes": ["The dispersion term of r²SCAN+D3 can change abruptly with an atom's number of neighbours. As we scaled measured crystals' cells, this put steps of up to 6 meV per atom in the energies of some with Pb. We didn't check this crystal or its elements' references for such a step. One could make its cell and energy wrong."], "values": {"volume_Å3_per_atom": 15.45, "density_g_per_cm3": 5.4, "formation_energy_eV_per_atom": -1.593, "band_gap_eV": 3.01, "least_direct_gap_eV": 3.04, "magnetic_order": "none"}, "structure": {"cell": {"a": 26.584, "b": 6.996, "c": 7.663, "beta": 94.3}, "sites": [["Pb", "8f", 0.2028, 0.1134, 0.3114], ["Nb", "8f", 0.0712, 0.4918, 0.2383], ["Se", "8f", 0.079, 0.0704, 0.5136], ["Se", "8f", 0.1888, 0.3901, 0.9387], ["O", "4e", 0, 0.4966, 0.25], ["O", "8f", 0.0743, 0.2261, 0.6881], ["O", "8f", 0.0752, 0.2203, 0.3342], ["O", "8f", 0.0757, 0.4249, 0.013], ["O", "8f", 0.1401, 0.0159, 0.5296], ["O", "8f", 0.1487, 0.4952, 0.2853], ["O", "8f", 0.2172, 0.233, 0.8119], ["O", "8f", 0.234, 0.4371, 0.4529]], "relaxed_in": "r²SCAN+D3", "starting_structure": "a measured one from the Crystallography Open Database", "before_relaxation": {"space_group": "C2/c", "cell": {"a": 26.493, "b": 7.001, "c": 7.686, "beta": 94.5}, "sites": [["Pb", "8f", 0.2024, 0.1119, 0.3125], ["Nb", "8f", 0.071, 0.4913, 0.2371], ["Se", "8f", 0.0787, 0.0733, 0.5139], ["Se", "8f", 0.1888, 0.391, 0.938], ["O", "4e", 0, 0.4969, 0.25], ["O", "8f", 0.074, 0.2281, 0.6875], ["O", "8f", 0.0751, 0.2215, 0.3364], ["O", "8f", 0.0747, 0.4265, 0.0152], ["O", "8f", 0.1396, 0.0171, 0.532], ["O", "8f", 0.1481, 0.4935, 0.2856], ["O", "8f", 0.2171, 0.2339, 0.8131], ["O", "8f", 0.2345, 0.4374, 0.4517]]}}, "measured": ["Measured at an unlisted temperature: a = 26.493 Å, b = 7.001 Å, c = 7.686 Å and β = 94.50° (Li et al., Inorganic Chemistry, 2010; COD 4315915). The relaxed volume is the same. In the measured cell, the relaxed fractional coordinates put every atom within 0.04 Å of its measured place."], "notes_on_the_results": {"notes": ["Relaxed Pb₂Nb₂O₃(SeO₃)₄: space group C2/c, 46 atoms in the primitive cell, 15.45 Å³ per atom, 5.40 g/cm³", "Neighbours: Pb has 8 O at 2.40 to 3.03 Å [1 more O at 3.49 Å]. Nb has 6 O at 1.80 to 2.18 Å [NbO₆ octahedron, uneven bonds, angles 81 to 101°]. Se1 and Se2 have 3 O at 1.66 to 1.74 Å [SeO₃ trigonal pyramid]. O1 has 2 Nb at 1.90 Å (178° apart). O2, O3 and O6 have 1 Se at 1.72 to 1.74 Å and 1 Nb at 2.01 to 2.07 Å (Se–O–Nb 133 to 149°). O4 has 2 Nb at 1.80 and 2.18 Å (149° apart). O5 and O7 have 1 Se at 1.66 to 1.68 Å and 2 Pb at 2.45 to 2.78 Å. O8 has 1 Se at 1.70 Å and 3 Pb (1 at 2.40, 1 at 2.62 and 1 at 2.99 Å). The shortest Nb–Nb distance is 3.80 Å.", "Formation energy: −1.593 eV per atom, from fcc Pb (space group Fm-3m), bcc Nb (space group Im-3m), trigonal Se (space group P3_121) and O₂ molecules.", "Magnetism: no moments survive from a start with parallel spins.", "Band gap (r²SCAN+D3): 3.01 eV, indirect, from a point near k = (0.3, 0.4, −0.16) to a point near k = (0, 0.2, 0). At their nearest, the two edges' k-points lie 0.23 Å⁻¹ apart. The least direct gap is 3.04 eV, at a point near k = (0.13, 0.36, −0.13). Spin–orbit coupling, which is left out, may narrow this gap. In our tests on 186 insulators with lead, pooled over methods from PBE and r²SCAN to hybrids and G₀W₀, it took 0.3 eV off the gap in the median, and up to 1.4. Here k is in the reciprocal axes of the conventional cell."]}, "run_times": {"this_calculation": ["The learned potential PET-MAD, first guess at the structure, which DFT may not use (46 atoms): 17 s on 4 vCPUs (AMD EPYC).", "r²SCAN+D3 single point, 2 runs (46 atoms): 19 s (64 k-points) and 32 s (15 k-points, spin-polarised) on 16 vCPUs.", "r²SCAN+D3 relaxation (46 atoms, 15 k-points, 10 steps): 40 s on 16 vCPUs (AMD EPYC).", "r²SCAN+D3 single point with band energies, 3 runs (46 atoms, 15 k-points): from 19 s (bands at 15 k-points) to 31 s (bands at 46 k-points) on 16 vCPUs, summing to 72 s.", "s-dftd3, D3 dispersion energies at several volumes (46 atoms): 2 s on 4 vCPUs (AMD EPYC).", "Together these used 45 vCPU-minutes."]}}